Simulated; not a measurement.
{"formula": "Ag2CdGeS4", "space_group": "Pna2_1", "property": "dielectric response", "method": {"name": "r²SCAN perturbation theory, at 0 K", "program": "dft", "known_error": "In our tests against measurements, in r²SCAN, electronic permittivities over 5, in transition metals' compounds, were typically 16% too high (12 crystals), and static ones under 20 in those compounds were 13% off (10, mostly measured at room temperature)."}, "notes": ["In our tests on crystals that have gaps under 1.5 eV and no Pb or Bi, the electronic permittivity was up to 40% off.", "The indices and the reflectance, at normal incidence, hold well below the gap and above the vibrations, and the polarisability is by Clausius and Mossotti's relation. A single permittivity is a mean over directions, and the single index and the reflectance follow from the mean electronic permittivity. The principal indices are listed lowest first, and the birefringence is their spread.", "Tensors have x along a and y in the plane of a and b, and a Born tensor is that of the atom at its site's listed position, with a row for each direction of the field. An element's sites are numbered in the structure's order.", "The listed frequencies are harmonic, at Γ and transverse, with each degenerate set given once. Stability away from Γ wasn't calculated.", "The static permittivity is for a cell that keeps its shape, so it leaves out any part from a piezoelectric strain.", "The remaining notes are on the crystal's structure and ground state.", "r²SCAN puts Cu's and Ag's filled d levels too high, so such a compound's gap is typically 0.6 to 1.1 eV too narrow, and can close."], "caution": "Some of these results are doubtful; see the notes after them.", "values": {"static_permittivity": 9.2, "electronic_permittivity": 6.26, "ionic_permittivity": 2.94, "refractive_index": 2.5, "principal_refractive_indices": [2.483, 2.491, 2.534], "birefringence": 0.052, "reflectance_below_the_gap": 0.184, "electronic_polarisability_Å3_per_formula_unit": 28.0, "static_permittivity_tensor": [[9.12, 0, 0], [0, 9.09, 0], [0, 0, 9.39]], "electronic_permittivity_tensor": [[6.16, 0, 0], [0, 6.21, 0], [0, 0, 6.42]], "born_charges_e": [{"site": "Ag1", "mean": 1.08, "tensor": [[0.91, -0.01, -0.04], [0, 1.23, 0.01], [0.03, -0.02, 1.1]]}, {"site": "Ag2", "mean": 1.05, "tensor": [[1.12, 0.02, 0.01], [-0.09, 0.96, -0.05], [0.01, 0.06, 1.09]]}, {"site": "Cd", "mean": 2.3, "tensor": [[2.42, 0.18, 0.03], [-0.08, 2.09, -0.19], [-0.09, 0.18, 2.38]]}, {"site": "Ge", "mean": 2.9, "tensor": [[2.69, 0, -0.13], [0.04, 2.93, 0.08], [0.03, -0.05, 3.07]]}, {"site": "S1", "mean": -1.79, "tensor": [[-2.55, -0.3, -0.31], [-0.24, -1.4, 0.13], [-0.29, 0.11, -1.42]]}, {"site": "S2", "mean": -1.83, "tensor": [[-1.21, 0.13, 0.11], [0.16, -1.47, -0.31], [0.15, -0.35, -2.8]]}, {"site": "S3", "mean": -1.89, "tensor": [[-1.42, 0.44, -0.23], [0.51, -2.21, 0.59], [-0.17, 0.51, -2.05]]}, {"site": "S4", "mean": -1.82, "tensor": [[-1.95, -0.54, -0.02], [-0.7, -2.13, -0.28], [-0.04, -0.32, -1.37]]}], "infrared_active_frequencies_cm-1": [27, 28, 31, 34, 34, 36, 37, 38, 43, 44, 47, 48, 54, 58, 59, 62, 67, 71, 71, 74, 76, 77, 93, 95, 118, 120, 131, 134, 135, 137, 150, 150, 155, 188, 200, 206, 211, 211, 215, 220, 227, 227, 231, 233, 234, 247, 249, 250, 252, 254, 260, 271, 276, 276, 283, 289, 289, 355, 355, 357, 363, 365, 369, 371, 375, 377, 379, 383, 398], "permittivity_that_each_adds": [0.01, 0.0, 0.01, 0.0, 0.0, 0.0, 0.0, 0.0, 0.01, 0.0, 0.0, 0.0, 0.01, 0.0, 0.0, 0.01, 0.03, 0.0, 0.0, 0.0, 0.02, 0.02, 0.0, 0.0, 0.33, 0.11, 0.01, 0.31, 0.02, 0.19, 0.0, 0.06, 0.0, 0.0, 0.0, 0.01, 0.0, 0.1, 0.01, 0.14, 0.05, 0.01, 0.01, 0.0, 0.01, 0.06, 0.17, 0.15, 0.05, 0.07, 0.06, 0.01, 0.08, 0.04, 0.0, 0.07, 0.0, 0.0, 0.02, 0.0, 0.01, 0.21, 0.03, 0.11, 0.01, 0.19, 0.06, 0.04, 0.0], "other_optical_frequencies_cm-1": [29, 31, 36, 39, 52, 64, 70, 75, 89, 122, 137, 146, 194, 211, 215, 233, 250, 263, 274, 296, 355, 371, 375, 380], "highest_polar_longitudinal_frequency_cm-1": 399}, "structure": {"cell": {"a": 13.821, "b": 8.041, "c": 6.639}, "sites": [["Ag", "4a", 0.0758, 0.2413, 0], ["Ag", "4a", 0.1604, 0.9995, 0.482], ["Cd", "4a", 0.1583, 0.4877, 0.4908], ["Ge", "4a", 0.0902, 0.7424, 0.9971], ["S", "4a", 0.0606, 0.2417, 0.615], ["S", "4a", 0.092, 0.7455, 0.6621], ["S", "4a", 0.164, 0.5132, 0.1074], ["S", "4a", 0.1648, 0.973, 0.1041]], "relaxed_in": "r²SCAN", "starting_structure": "a calculated one from the Materials Project"}, "ground_state": {"method": "r²SCAN", "program": "dft", "energy_above_hull_meV_per_atom": 0, "magnetic_order": "none"}, "notes_on_the_results": {"notes": ["The k-mesh may be coarse for the vibrations. It wasn't refined further, since a small error in their forces would change the static permittivity by under 4%.", "The least direct gap is only 1.32 eV in r²SCAN, whose gaps are usually too narrow, so the electronic permittivity and the figures that grow with it may be too large. In our tests r²SCAN's ε∞ was 7% above measurement in GaAs, but 29% in Cu₂O, whose band edge has d states.", "Of the 2.94 that the ions add to the mean permittivity, 0.33 comes from the vibration at 118 cm⁻¹ (kinetic energy 33% Ge, 30% Ag, 26% S and 11% Cd) and 0.31 from that at 134 cm⁻¹ (34% S, 30% Ge, 24% Cd and 12% Ag). The polar vibrations' mean frequency, weighted by what each adds and taken over inverse squares, is 168 cm⁻¹. That leaves out those under 67 cm⁻¹, which together add only 0.07.", "The lowest optical vibration's kinetic energy is 62% Ag, 18% S, 10% Ge and 10% Cd, and the highest one's 68% S and 32% Ge."]}, "run_times": {"this_property": ["r²SCAN DFPT Γ-point phonons, permittivity and Born charges with their ground state (32 atoms, 36 k-points, further k-points of its own for the field's response): 20 s on one H100 GPU."]}}